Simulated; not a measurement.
{"formula": "La4NiCo3O12", "space_group": "P-1", "property": "phonon spectrum", "method": {"name": "harmonic phonons by finite displacements in r²SCAN+U", "program": "The DFT code for the forces and phonopy 4.13 for the interpolation, with our own scripts for the force constants and sums", "known_error": "In our tests of r²SCAN on magnetic insulators, mostly with a U, the highest optical frequency at Γ, without any longitudinal shift, was typically 1% from the measured one and at worst 35% (17 crystals), and the entropy, which lacks the spins' part, up to 22% too low (4)."}, "notes": ["The force constants are from frozen waves at 8 distinct wavevectors, on a superlattice that is at least 10 Å across.", "The LO–TO splitting is from Born charges and ε∞ found by perturbation theory with PBEsol+U, on the crystal as relaxed in PBEsol+U, with a U of 3.32 eV on Co and 6.2 eV on Ni, so the longitudinal modes and the highest frequency are less sure than the rest.", "The optical frequencies at Γ are without the shift of the longitudinal modes.", "The sums over the modes are given whether or not the crystal survives to each temperature, and leave out anharmonicity, thermal expansion and the spins' part.", "An instability between the calculated wavevectors could be missed, as could a weak one to a uniform strain.", "The Debye temperature is that of a Debye spectrum with the same mean frequency, and can lie far from the usual one, which rests on the sound waves.", "The dispersion's lines are in the reciprocal axes of the conventional cell, and run from Γ up to the wave that doubles the primitive cell. A point with * is interpolated, which is least sure for the lowest branches, and can make a real mode imaginary. At ζ = 0 the longitudinal modes have their shift for that direction.", "Wavevectors q are in the reciprocal axes of the conventional cell.", "The remaining notes are on the crystal's structure and ground state.", "In our tests on oxides, the gap in r²SCAN with a U missed measured ones by 0.5 eV on average, and was about as often too wide as too narrow.", "r²SCAN+U can choose the wrong magnetic order, or give one to a crystal that really has none."], "structure": {"cell": {"a": 5.421, "b": 5.471, "c": 7.757, "alpha": 89.96, "beta": 90.13, "gamma": 90.68}, "sites": [["La", "2i", 0.0172, 0.5003, 0.249], ["La", "2i", 0.4788, 0.9928, 0.7513], ["Ni", "1a", 0, 0, 0], ["Co", "1b", 0, 0, 0.5], ["Co", "1e", 0.5, 0.5, 0], ["Co", "1h", 0.5, 0.5, 0.5], ["O", "2i", 0.0058, 0.0637, 0.744], ["O", "2i", 0.2215, 0.7318, 0.5363], ["O", "2i", 0.2376, 0.7204, 0.9659], ["O", "2i", 0.2765, 0.2294, 0.4677], ["O", "2i", 0.277, 0.2402, 0.0364], ["O", "2i", 0.4946, 0.5662, 0.2435]], "relaxed_in": "r²SCAN+U (U = 2.4 eV on Ni and 2.3 eV on Co)", "starting_structure": "a guess, made by putting other elements into another crystal's structure, and relaxing or resizing it with learned potentials"}, "values": {"has_imaginary_modes": false, "highest_frequency_cm-1": 658, "optical_frequencies_at_gamma_cm-1": [62, 82, 98, 112, 119, 124, 133, 137, 141, 152, 154, 161, 164, 171, 176, 180, 182, 229, 235, 243, 262, 265, 266, 281, 283, 292, 297, 307, 312, 318, 324, 328, 354, 358, 372, 387, 390, 401, 403, 409, 418, 426, 436, 443, 474, 476, 483, 496, 526, 539, 554, 556, 563, 564, 576, 600, 646], "highest_longitudinal_frequency_at_gamma_cm-1": 647, "frequencies_at_zone_boundary_cm-1": {"q = (0, 0, 1/2)": [49, 55, 64, 69, 108, 113, 116, 116, 122, 125, 135, 136, 144, 150, 167, 173, 175, 178, 182, 188, 212, 218, 258, 262, 269, 278, 283, 284, 289, 299, 305, 311, 321, 323, 344, 345, 366, 374, 380, 389, 397, 401, 431, 432, 440, 445, 464, 466, 476, 485, 488, 527, 527, 559, 559, 566, 598, 607, 611, 653], "q = (1/2, 1/2, 0)": [72, 80, 84, 86, 95, 98, 113, 118, 121, 128, 132, 137, 176, 177, 182, 190, 197, 209, 226, 228, 250, 259, 261, 263, 264, 267, 270, 281, 282, 295, 309, 321, 323, 333, 336, 343, 349, 372, 374, 382, 397, 408, 414, 418, 429, 475, 485, 486, 498, 502, 522, 534, 545, 551, 556, 558, 566, 596, 612, 618], "q = (0, 1/2, 1/2)": [74, 89, 90, 95, 96, 104, 113, 115, 116, 122, 125, 132, 166, 175, 177, 185, 192, 196, 206, 215, 221, 226, 236, 238, 245, 258, 264, 269, 270, 281, 300, 317, 326, 336, 340, 351, 359, 370, 384, 391, 393, 397, 400, 408, 456, 466, 491, 494, 498, 509, 513, 520, 524, 527, 538, 542, 582, 646, 649, 658], "q = (1/2, 1/2, 1/2)": [75, 79, 87, 89, 95, 104, 105, 110, 126, 131, 135, 141, 189, 191, 197, 198, 218, 218, 221, 227, 227, 230, 240, 242, 262, 265, 271, 281, 286, 286, 314, 316, 328, 334, 342, 357, 363, 367, 375, 384, 385, 400, 408, 424, 441, 479, 482, 483, 491, 508, 514, 523, 527, 553, 557, 563, 582, 594, 617, 635], "q = (1/2, 0, 1/2)": [77, 85, 97, 98, 102, 105, 105, 109, 119, 127, 130, 133, 185, 187, 188, 192, 199, 206, 207, 210, 238, 241, 254, 256, 262, 264, 268, 275, 295, 296, 299, 315, 316, 325, 351, 360, 363, 363, 384, 395, 397, 403, 417, 427, 449, 466, 466, 468, 472, 498, 512, 525, 525, 530, 538, 547, 576, 637, 640, 656], "q = (1/2, 0, 0)": [79, 80, 89, 93, 103, 105, 117, 122, 124, 130, 131, 137, 174, 179, 187, 192, 200, 206, 209, 213, 218, 219, 250, 262, 270, 272, 281, 282, 288, 297, 307, 312, 320, 336, 337, 348, 364, 378, 398, 399, 402, 410, 415, 424, 431, 450, 455, 475, 479, 503, 506, 527, 529, 541, 547, 554, 570, 632, 634, 644], "q = (0, 1/2, 0)": [79, 81, 83, 87, 96, 98, 110, 117, 122, 128, 131, 133, 172, 174, 182, 182, 188, 190, 192, 201, 223, 228, 229, 239, 264, 265, 271, 272, 282, 292, 303, 304, 316, 318, 353, 357, 366, 372, 378, 385, 392, 401, 408, 410, 443, 473, 480, 493, 496, 505, 520, 523, 524, 532, 545, 554, 578, 642, 645, 648]}, "dispersion_cm-1": {"(ζ, 0, 0)": {"ζ = 0": [0, 0, 0, 62, 82, 98, 112, 119, 124, 135, 137, 141, 152, 161, 164, 171, 176, 179, 181, 190, 230, 235, 243, 263, 265, 268, 283, 287, 296, 302, 312, 318, 321, 327, 330, 354, 364, 381, 387, 400, 403, 408, 414, 420, 426, 438, 443, 474, 477, 483, 496, 535, 544, 554, 556, 564, 576, 591, 630, 646], "ζ = 1/4*": [47, 51, 69, 85, 97, 106, 111, 124, 129, 134, 135, 142, 156, 166, 172, 179, 187, 188, 195, 212, 218, 226, 243, 263, 272, 276, 279, 285, 293, 303, 305, 312, 321, 334, 340, 349, 360, 379, 390, 398, 404, 414, 417, 427, 429, 438, 443, 473, 480, 496, 500, 519, 537, 550, 556, 562, 574, 608, 631, 648], "ζ = 1/2": [79, 80, 89, 93, 103, 105, 117, 122, 124, 130, 131, 137, 174, 179, 187, 192, 200, 206, 209, 213, 218, 219, 250, 262, 270, 272, 281, 282, 288, 297, 307, 312, 320, 336, 337, 348, 364, 378, 398, 399, 402, 410, 415, 424, 431, 450, 455, 475, 479, 503, 506, 527, 529, 541, 547, 554, 570, 632, 634, 644]}, "(0, ζ, 0)": {"ζ = 0": [0, 0, 0, 62, 82, 98, 112, 119, 124, 133, 137, 141, 152, 154, 161, 164, 176, 179, 182, 199, 229, 235, 243, 262, 265, 266, 283, 286, 293, 303, 312, 318, 324, 327, 333, 354, 362, 372, 387, 390, 401, 403, 412, 426, 434, 443, 474, 475, 478, 483, 496, 527, 540, 554, 556, 563, 576, 578, 644, 646], "ζ = 1/4*": [48, 50, 79, 87, 87, 90, 115, 122, 128, 134, 136, 137, 155, 157, 165, 168, 175, 186, 193, 210, 215, 225, 237, 250, 264, 272, 278, 281, 289, 299, 304, 316, 319, 322, 341, 360, 363, 371, 381, 384, 395, 403, 410, 421, 440, 458, 476, 484, 490, 497, 506, 517, 534, 540, 554, 556, 571, 618, 644, 650], "ζ = 1/2": [79, 81, 83, 87, 96, 98, 110, 117, 122, 128, 131, 133, 172, 174, 182, 182, 188, 190, 192, 201, 223, 228, 229, 239, 264, 265, 271, 272, 282, 292, 303, 304, 316, 318, 353, 357, 366, 372, 378, 385, 392, 401, 408, 410, 443, 473, 480, 493, 496, 505, 520, 523, 524, 532, 545, 554, 578, 642, 645, 648]}, "(0, 0, ζ)": {"ζ = 0": [0, 0, 0, 62, 83, 98, 112, 119, 124, 133, 137, 141, 152, 154, 161, 171, 176, 180, 181, 196, 229, 235, 243, 263, 265, 266, 281, 291, 296, 306, 312, 318, 322, 324, 329, 354, 358, 373, 387, 390, 403, 404, 417, 426, 436, 443, 445, 474, 477, 483, 496, 526, 548, 554, 560, 564, 576, 599, 614, 646], "ζ = 1/4*": [32, 36, 56, 69, 85, 98, 114, 121, 130, 132, 134, 136, 149, 156, 160, 165, 172, 179, 181, 201, 217, 231, 251, 260, 265, 269, 283, 287, 295, 306, 310, 314, 318, 327, 335, 349, 366, 373, 380, 389, 398, 408, 422, 432, 435, 442, 459, 470, 476, 483, 493, 526, 536, 557, 559, 564, 593, 599, 614, 649], "ζ = 1/2": [49, 55, 64, 69, 108, 113, 116, 116, 122, 125, 135, 136, 144, 150, 167, 173, 175, 178, 182, 188, 212, 218, 258, 262, 269, 278, 283, 284, 289, 299, 305, 311, 321, 323, 344, 345, 366, 374, 380, 389, 397, 401, 431, 432, 440, 445, 464, 466, 476, 485, 488, 527, 527, 559, 559, 566, 598, 607, 611, 653]}}, "density_of_states": {"bin_width_cm-1": 40, "percent_of_modes": [0, 3, 10, 8, 9, 8, 8, 9, 6, 8, 6, 5, 6, 7, 3, 3, 2]}, "mean_frequency_cm-1": 317, "mean_frequency_by_element_cm-1": {"La": 129, "Ni": 250, "Co": 302, "O": 389}, "debye_temperature_of_the_mean_frequency_K": 608, "widest_gap_cm-1": 0, "zero_point_energy_meV_per_atom": 58.9, "vibrational_free_energy_meV_per_atom": {"50 K": 59, "100 K": 57, "200 K": 47, "298 K": 29, "600 K": -63, "1000 K": -242}, "vibrational_entropy_J_per_K_mol_atoms": {"50 K": 1.3, "100 K": 5.2, "200 K": 13.8, "298 K": 21.1, "600 K": 36.6, "1000 K": 48.8}, "isochoric_heat_capacity_J_per_K_mol_atoms": {"50 K": 3.1, "100 K": 8.5, "200 K": 16.4, "298 K": 20.1, "600 K": 23.5, "1000 K": 24.4}, "isochoric_specific_heat_at_298_K_J_per_g_K": 0.409, "mean_on_site_force_constant_N_per_m": {"La": 170, "Ni": 239, "Co": 370, "O": 162}, "rms_displacement_along_one_axis_at_298_K_Å": {"La": 0.072, "Ni": 0.06, "Co": 0.057, "O": 0.084}, "rms_displacement_along_one_axis_at_0_K_Å": {"La": 0.033, "Ni": 0.036, "Co": 0.034, "O": 0.058}, "rms_displacement_by_axis_at_298_K_Å": {"La": {"a": 0.074, "b": 0.07, "c": 0.071}, "Ni": {"a": 0.061, "b": 0.06, "c": 0.06}, "Co": {"a": 0.057, "b": 0.056, "c": 0.057}, "O": {"a": 0.087, "b": 0.081, "c": 0.083}}}, "ground_state": {"method": "r²SCAN+U", "program": "dft", "energy_above_hull_meV_per_atom": 2, "magnetic_order": "ferromagnetic", "kind_of_order_is_decided_in_this_method": false}, "notes_on_the_results": {"notes": ["The zone's boundary is listed only where a wave doubles the cell. The softest mode there has 70% of its kinetic energy on La and 23% on O, and moves the atoms mostly along a. O moves furthest.", "The spectrum has no gap wider than 6 cm⁻¹.", "The forces are those of its calculated ferromagnetic order at 0 K."]}, "run_times": {"this_property": ["r²SCAN+U single point, 289 runs (spin-polarised): from 71 s (20 atoms, 256 k-points) to 16 min (40 atoms, 128 k-points) on 16 vCPUs, summing to 31 h.", "PBEsol+U single point, 3 runs (20 atoms, spin-polarised): from 19 s (24 k-points, light settings) to 62 s (36 k-points) on 4 vCPUs (Intel Xeon), summing to 1.8 min.", "PBEsol+U single point, 2 runs (20 atoms, spin-polarised): 38 s (192 k-points) and 53 s (180 k-points) on 16 vCPUs (Intel Xeon).", "PBEsol+U search for the lowest filling of the orbitals, 2 runs (20 atoms, 12 k-points, spin-polarised, light settings): 38 s to 9.5 min each on 4 vCPUs (Intel Xeon).", "PBEsol+U relaxation (20 atoms, 90 k-points, spin-polarised, 7 steps): 74 s on 16 vCPUs (Intel Xeon).", "PBEsol+U single point with band energies, 2 runs (20 atoms, 180 k-points, spin-polarised): 41 s (bands at 29 k-points) and 1.8 min (bands at 276 k-points) on 16 vCPUs (Intel Xeon).", "PBEsol+U DFPT permittivity and Born charges with their ground state (20 atoms, 96 k-points, further k-points of its own for the field's response, spin-polarised): 15 min on 16 vCPUs (Intel Xeon).", "phonopy, phonon spectrum and thermal properties from given force constants (20 atoms): 11 s on 4 vCPUs (AMD EPYC).", "phonopy, phonon density of states from given force constants (20 atoms): 5 s on 4 vCPUs (AMD EPYC).", "phonopy, phonon dispersion from given force constants (20 atoms): 2 s on 4 vCPUs (AMD EPYC).", "Together these used 496 vCPU-hours."]}}